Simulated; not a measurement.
{"formula": "Sb2Te3", "space_group": "R-3m", "property": "a dopant's or impurity's charge states, levels and formation energy", "of": {"defect": "interstitial Ag"}, "series": ["Guests between the atoms in Sb2Te3 (R-3m)", "Ag between the atoms in different crystals"], "results": {"r²SCAN+rVV10": {"method": {"name": "r²SCAN+rVV10 supercell at one k-point, searched from several starting structures in PBEsol, corrected for its size, and set against HSE06's band edges, with the energies of the states that are stable or nearly so from a larger supercell of 95 atoms at four k-points", "program": "VASP 6.6.1 for the supercells and the alignment of the band edges, and our DFT code for the host's permittivities, gap in HSE06 and competing phases, with our own scripts for the search, the relaxations and the size correction", "known_error": "As it's run here, against 10 measured levels of interstitials (all in Si or Ge), this method was 0.08 eV off on average, or 7% of the gap (18% at worst), where guessing mid-gap is 27% off. Any that it didn't find in the gap (2) count as at its edge. That passed our mark. As it's run here, against 33 measured levels of 4d and 5d metals on a site (21 in Si or Ge), this method was 0.18 eV off on average, or 14% of the gap (35% at worst), and mostly too high, where guessing mid-gap is 26% off. Any that it didn't find in the gap (5) count as at its edge. That passed our mark. For impurities of all sorts it missed our pass mark in Ge, since it lacked over a fifth of the levels and it often mistook the change from one guest to another: 29 levels were 24% of the gap off on average, and mostly too high. The tests of the method as it's run here weren't blind: the calculation, and our rules for which values count, were refined after results on those cases had been seen, though nothing was fitted to them. Formation energies were checked only for 8 interstitial 3d metals in Si, and were 0.43 eV (16%) from measured ones on average, and mostly too low.", "formation_energies": "They are VASP's, all lowered by 0.03 eV, which is our DFT code's difference from it on single points at a charge of +1, each with its own elements. That is because VASP's PAW files here are lighter."}, "values": {"host_band_gap_in_HSE06_eV": 0.43, "stable_charges": [1, 0], "transition_levels": [{"charges": "+1/0", "rests_on": "a hydrogen-like model with r²SCAN's band mass", "above_valence_band_eV": 0.43, "below_conduction_band_eV": 0.0, "kind": "shallow donor"}], "formation_energy_with_fermi_level_at_valence_band_top_eV": {"+1": 0.39, "0": 0.82}, "formation_energy_with_fermi_level_in_mid_gap_eV": 0.6, "growth_for_these_energies": {"favours_the_defect": "most", "chemical_potentials_from_elements_at_0_K_eV": {"Ag": -0.01}, "in_equilibrium_with": ["elemental Sb", "solid Ag₂Te from the Materials Project"]}}, "bader_charges": {"method": "Bader's partition of r²SCAN+rVV10's density in our DFT code, on VASP's structures and spins, in units of e. They are usually much smaller than formal charges.", "by_the_cell's_charge": {"+1": {"guest": 0.19, "nearest_neighbours": [{"element": "Sb", "count": 2, "mean_charge": 0.61, "in_the_perfect_crystal": 0.59}, {"element": "Te", "count": 6, "mean_charge": -0.34, "in_the_perfect_crystal": -0.35}]}}}, "second_code": {"method": "Our DFT code repeated the stable states in r²SCAN+rVV10 as single points on VASP's structures and spins, with its own PAW files and its own energies of the elements. It then searched each for a lower electronic state, with the spin free and the atoms held. The structures, the band edges, any change in a larger supercell and any hydrogen-like estimate are taken from the first calculation, so those aren't checked.", "formation_energy_from_the_elements_in_mid_gap": {"VASP_eV": 0.62, "dft_eV": 0.59, "difference_as_percent": -4.4}, "search_by_charge": {"+1": "It found no state more than 0.05 eV lower."}}}, "HSE06": {"method": {"name": "HSE06 supercell at one k-point, with the atoms relaxed from where r²SCAN+rVV10 left them after a search in PBEsol, and corrected for its size, with r²SCAN+rVV10's changes of energy in a larger supercell of 95 atoms at four k-points", "program": "Our DFT code, after the semilocal runs in VASP 6.6.1, with our own scripts for the search, the relaxations and the size correction", "known_error": "As it's run here, against 9 measured levels of interstitials (all in Si or Ge), this method was 0.13 eV off on average, or 12% of the gap (28% at worst), where guessing mid-gap is 26% off. Any that it didn't find in the gap (2) count as at its edge. That missed our pass mark, since it lacked over a fifth of the levels. It gave no value for 1 more. As it's run here, against 33 measured levels of 4d and 5d metals on a site (21 in Si or Ge), this method was 0.12 eV off on average, or 10% of the gap (32% at worst), and mostly too high, where guessing mid-gap is 26% off. Any that it didn't find in the gap (6) count as at its edge. That passed our mark. For impurities of all sorts it missed our pass mark in Ge, since it lacked over a fifth of the levels and it often mistook the change from one guest to another: 30 levels were 24% of the gap off on average, and mostly too high. The tests of the method as it's run here weren't blind: the calculation, and our rules for which values count, were refined after results on those cases had been seen, though nothing was fitted to them."}, "values": {"host_band_gap_eV": 0.47, "stable_charges": [1, 0], "transition_levels": [{"charges": "+1/0", "rests_on": "a hydrogen-like model with r²SCAN's band mass", "above_valence_band_eV": 0.47, "below_conduction_band_eV": 0.0, "kind": "shallow donor"}]}}, "DD-RSH-CAM": {"method": {"name": "DD-RSH-CAM supercell at one k-point, with the atoms relaxed from where r²SCAN+rVV10 left them after a search in PBEsol, and corrected for its size, with r²SCAN+rVV10's changes of energy in a larger supercell of 95 atoms at four k-points", "program": "Our DFT code, after the semilocal runs in VASP 6.6.1, with our own scripts for the search, the relaxations and the size correction", "known_error": "As it's run here, against 9 measured levels of interstitials (all in Si or Ge), this method was 0.23 eV off on average, or 20% of the gap (54% at worst), and mostly too high, where guessing mid-gap is 26% off. Any that it didn't find in the gap (2) count as at its edge. That missed our pass mark, since it lacked over a fifth of the levels. It gave no value for 1 more. As it's run here, against 31 measured levels of 4d and 5d metals on a site (21 in Si or Ge), this method was 0.17 eV off on average, or 13% of the gap (32% at worst), and mostly too high, where guessing mid-gap is 25% off. Any that it didn't find in the gap (6) count as at its edge. That passed our mark. It gave no value for 2 more. For impurities of all sorts it missed our pass mark in Ge, since it lacked over a fifth of the levels and it often mistook the change from one guest to another: 30 levels were 23% of the gap off on average, and mostly too high. The tests of the method as it's run here weren't blind: the calculation, and our rules for which values count, were refined after results on those cases had been seen, though nothing was fitted to them."}, "values": {"host_band_gap_eV": 0.28, "stable_charges": [1, 0], "transition_levels": [{"charges": "+1/0", "rests_on": "a hydrogen-like model with r²SCAN's band mass", "above_valence_band_eV": 0.28, "below_conduction_band_eV": 0.0, "kind": "shallow donor"}]}}}, "agreement": "The functionals r²SCAN+rVV10, HSE06 and DD-RSH-CAM agree that this defect can turn positive (a donor level), and that it is stable at a charge of +1 and 0. A level counts here however deep it is, and needn't dope the crystal. The one level that can be compared is (+1/0): r²SCAN+rVV10, HSE06 and DD-RSH-CAM make it shallow by the same hydrogen-like model, and differ by under 1% of the gap. These results aren't independent: the hybrids start from r²SCAN+rVV10's structures and spins, or from each other's, and try no other charge, and r²SCAN+rVV10 takes HSE06's band edges.", "formation_energy_from_the_elements_in_mid_gap": {"about": "The guest comes from its element at 0 K, and any atom that it replaces returns to its own, so no compound limits their chemical potentials. The Fermi level is in the middle of HSE06's gap, and each method has its own lowest charge there. The elements have r²SCAN's structures and magnetic orders in each method, but for weak moments and moves worth under 0.05 eV, and any change that r²SCAN found in a larger supercell is added in each. Unless it's noted otherwise, the r²SCAN and rev-vdW-DF2 values are VASP's, shifted by our DFT code's difference from it on single points in r²SCAN. The HSE06 value comes from the same code and supercells as its levels, with no dispersion forces. The rev-vdW-DF2 value comes from single points in VASP on r²SCAN's structures and spins, at each charge within 0.5 eV of the lowest in r²SCAN. HSE06's and rev-vdW-DF2's formation energies haven't been checked against measurements.", "r²SCAN+rVV10": {"program": "VASP, shifted towards our DFT code", "charge": 1, "energy_eV": 0.59}, "HSE06": {"program": "our DFT code", "charge": 1, "energy_eV": 0.47, "by_charge_with_fermi_level_at_valence_band_top_eV": {"+1": 0.23}}, "rev-vdW-DF2": {"program": "VASP, shifted towards our DFT code", "charge": 1, "energy_eV": 0.63}, "agreement": {"on_the_sign": "they agree", "spread_eV": 0.16, "spread_as_percent_of_the_mean_size": 28}}, "explaining_quantities": {"about": "These are for the first supercell, and the charges that came out stable, except those whose energy is only an estimate. Each functional relaxes from the last one's structure, and stops once it's predicted to gain under 8 meV more (16 in r²SCAN, after its first step), so distances may be a few hundredths of an Å off its own minimum, or still the last one's. One k-point can split bonds that should be equal, by as much as 6% for a soft centre in a narrow gap, and so a splitting of that size doesn't show a real distortion. A guest's move off its site may be false too. Orbitals are Kohn–Sham ones at the supercell's one k-point, which misses the band edges, and count from that functional's own valence-band top with no correction for the cell's charge, so they aren't transition levels. The nearest atoms needn't all be bonded.", "host_band_edges_on_r²SCAN+rVV10's_structure_with_the_mean_potentials_aligned": {"r²SCAN+rVV10": {"valence_band_top_eV": 0.0, "conduction_band_bottom_eV": 0.26}, "HSE06": {"valence_band_top_eV": -0.16, "conduction_band_bottom_eV": 0.27}}, "host_static_permittivity_in_r²SCAN_principal_values": [32.1, 232.4, 232.4], "r²SCAN+rVV10": {"moments_and_shares": "within VASP's atomic spheres", "by_charge": {"+1": {"no_atom_moved_in_this_functional": true, "nearest_atoms_Å": {"Te": [2.91, 2.92, 2.92, 2.93, 2.93, 2.94], "Sb": [3.3, 3.32]}, "largest_move_of_a_host_atom_Å": 0.14, "the_cell's_moment_μB": 0, "highest_filled_orbital": {"eV": -0.3, "percent_on_the_guest": 1}, "lowest_empty_orbital": {"eV": 0.33, "percent_on_the_guest": 2}}}}, "HSE06": {"moments_and_shares": "Hirshfeld's and Voronoi's, in our DFT code", "by_charge": {"+1": {"nearest_atoms_Å": {"Te": [2.94, 2.95, 2.96, 2.96, 2.96, 2.97], "Sb": [3.31, 3.33]}, "largest_move_of_a_host_atom_Å": 0.14, "the_cell's_moment_μB": 0, "highest_filled_orbital": {"eV": -0.29, "percent_on_the_guest": 1}, "lowest_empty_orbital": {"eV": 0.59, "percent_on_the_guest": 2}}}}, "DD-RSH-CAM": {"moments_and_shares": "Hirshfeld's and Voronoi's, in our DFT code", "by_charge": {"+1": {"nearest_atoms_Å": {"Te": [2.95, 2.95, 2.96, 2.97, 2.97, 2.97], "Sb": [3.31, 3.32]}, "largest_move_of_a_host_atom_Å": 0.15, "the_cell's_moment_μB": 0, "highest_filled_orbital": {"eV": -0.3, "percent_on_the_guest": 0}, "lowest_empty_orbital": {"eV": 0.42, "percent_on_the_guest": 2}}}}}, "structure": {"host": {"relaxed_in": "r²SCAN+rVV10", "relaxed_by": "our DFT code", "cell": {"a": 4.286, "c": 30.922}, "sites": [["Sb", "6c", 0, 0, 0.3973], ["Te", "3a", 0, 0, 0], ["Te", "6c", 0, 0, 0.2145]], "starting_structure": "a measured one from the Crystallography Open Database"}, "defect_in_r²SCAN+rVV10": {"supercell_vectors_Å": [[10.716, -3.712, 0.0], [-4.286, 2.475, -10.307], [0.0, 14.849, 0.0]], "the_16_nearest_atoms_from_the_guest_by_charge_Å": {"+1": [["Te", -2.14, 1.24, 1.54], ["Te", 2.14, -1.24, -1.54], ["Te", 2.16, 1.26, 1.51], ["Te", -2.16, -1.25, -1.52], ["Te", 0.0, -2.51, 1.52], ["Te", 0.0, 2.5, -1.55], ["Sb", -0.02, 0.01, 3.3], ["Sb", 0.03, -0.02, -3.32], ["Te", -4.28, -2.5, 1.47], ["Te", 4.28, 2.49, -1.49], ["Te", -0.03, -4.95, -1.47], ["Te", 0.03, 4.96, 1.48], ["Te", 4.31, -2.49, 1.48], ["Te", -4.3, 2.5, -1.5], ["Sb", 2.15, -3.72, 3.18], ["Sb", 4.3, -0.02, 3.18]]}}}, "notes": {"on all the methods": ["Charges from +3 to −1 were calculated, in a supercell of 50 atoms whose images lie 11.3 Å apart. There, at one mean-value k-point, away from Γ, VASP relaxed 41 defect structures with PBEsol, and then, with r²SCAN+rVV10, the best at each charge that the defect held. A relaxation stops, often at its first step in the second functional, once it is predicted to gain under 4 meV more in the first or 8 meV in the second (16 after its first step), and that gain is counted. One that runs out of steps may have up to 50 meV left. The size correction (after Kumagai and Oba) uses a static permittivity of 32 to over 200 by axis. Across a direct gap of only 0.29 eV that permittivity may be too large, and so the correction too small. It may also be unconverged. Of the structures in PBEsol, 24 began from random places, at a charge of +1. An earlier best structure at each such charge was also relaxed further in PBEsol, towards a tolerance of 0.2 meV. Where PBEsol left other forms near the best there, the lowest few were relaxed in r²SCAN+rVV10 too. That stage found no clearly lower state that is counted.", "Only its likeliest places and some random ones were calculated, so a lower one may have been missed.", "A guest that takes a host atom's site, and leaves that atom between the others, can count as this defect too, but the search often misses such forms. The values aren't compared with those of the two as separate defects, which may cost less.", "Only the nearest neighbours are listed, so longer bonds may be left out.", "Every value leaves out spin–orbit coupling, which in r²SCAN+rVV10 narrows the host's gap by 0.16 eV (59%).", "The host was relaxed with its symmetry kept. On a coarser k-mesh that both codes took, VASP's gap with the supercell's PAW files differs from our DFT code's in HSE06 by −0.080 eV (−18.4%), and in DD-RSH-CAM by −0.078 eV (−27.9%). The conduction-band bottom is set by our DFT code's gap, so depths below it from VASP's cells would change by as much against VASP's own.", "DD-RSH-CAM's share of exact exchange comes from the electronic permittivity in r²SCAN, and wasn't made self-consistent. Fitted to the screening in the random-phase approximation on r²SCAN's bands, its inverse range is 1.18 Å⁻¹.", "Spin–orbit coupling closes the host's gap in r²SCAN, or nearly does, and may invert its bands, so that gap's change may understate how far the edges move.", "The search can still miss a lower structure. In 91 settled defects of a random sample, twelve further random starting structures at each charge that they held lowered the least energy at some Fermi level by over 0.1 eV in 11, in r²SCAN's first supercell. The median of those falls was 0.4 eV (17% of the gap), and the largest 1.9 eV. Counting unstable charges too, 27 of 424 states fell by over 0.1 eV. This record's search had one more round than was tested there, and how often that still misses a structure wasn't measured.", "To scale any error here, 0.1 eV is 23% of this crystal's gap in HSE06. The tests and other runs of ours that the methods' notes cite mostly used earlier builds of the programs."], "on r²SCAN+rVV10": ["Aligned by the mean electrostatic potential, HSE06's valence-band top lies 0.16 eV below r²SCAN+rVV10's, and its conduction-band bottom 0.02 eV above r²SCAN+rVV10's, whose gap is 0.26 eV with the supercell's settings. Unless it is said below, a deep level stays put while those edges move, so its depth changes by that edge's shift.", "With r²SCAN+rVV10, VASP also relaxed the states that are stable or nearly so in a larger supercell, of 95 atoms whose images lie 14.9 Å apart, and corrected them likewise. That changed their energies by +0.11 eV at +1. In that cell they and the perfect crystal were last relaxed with four k-points in place of one, which by itself changed their energies by up to 0.04 eV. The results include those changes, while the structures are the first cell's. Any other charge takes the change of the nearest one that was repeated. Counting from the valence-band top, the first cell alone gave (+1/0) shallow, under 0.01 eV from the conduction-band bottom by a hydrogen-like model. A still larger cell might move the formation energy by up to as much again, either way.", "The level (+1/0) is shallow: no deeper state of its electron was found by a search that began in PBEsol, and a hydrogen-like model with a calculated band mass of 0.28 free-electron masses binds it by under 0.01 eV.", "At a charge of +1, it has 6 Te at 2.92 Å and 2 Sb at 3.30 to 3.32 Å.", "From its element at 0 K, whatever else that would form, it costs 0.01 eV less.", "Where Ag has a partly filled d or f shell, its levels are less sure, since r²SCAN misplaces such a shell.", "The chemical potentials rest on energies at 0 K in r²SCAN+rVV10, by our DFT code, of the elements, the host and any competing phases, each relaxed within its symmetry and searched for lower magnetic states in small cells. Those phases were picked from lists of known and predicted crystals by earlier calculations and learned potentials' estimates, so one may have been missed. Unmeasured cells that seem to be only the host with a little of the guest weren't counted."], "on HSE06": ["Our DFT code then relaxed the perfect cell and two of the defect's structures in HSE06, on the same lattice but without dispersion forces. The perfect cell's atoms moved by up to 0.04 Å, which gained 0.04 eV, and the defect's structures were given the same moves beforehand. The valence-band top and the gap of 0.47 eV are HSE06's by our DFT code for the crystal's own cell, whose atoms were relaxed likewise, but on a k-mesh and with its symmetry kept. That widened the gap by 0.04 eV.", "At each structure's end our DFT code searched for a lower electronic state, with the net spin free. The atoms were held in that search, so it can miss a state that is lower only once they have moved. For the states that count it found none more than 0.03 eV lower.", "With r²SCAN+rVV10, VASP also relaxed the states that are stable or nearly so in a larger supercell, of 95 atoms whose images lie 14.9 Å apart, and corrected them likewise. That changed their energies by +0.11 eV at +1. In that cell they and the perfect crystal were last relaxed with four k-points in place of one, which by itself changed their energies by up to 0.04 eV. HSE06 wasn't run in that cell, and its energies at those charges are given the same changes. Any other charge takes the change of the nearest one that was repeated.", "As the Fermi level rises through the gap, the defect's charge goes from +1 to 0. (+1/0) is shallow: no deeper state of its electron was found, and a hydrogen-like model with a calculated band mass of 0.28 free-electron masses binds it by under 0.01 eV. No negative state was found to be stable in the gap.", "Counting from the valence-band top, the study from r²SCAN+rVV10's energies, in HSE06's gap of 0.43 eV on r²SCAN's structure, has (+1/0) shallow, under 0.01 eV from the conduction-band bottom by a hydrogen-like model.", "At a charge of +1, it has 6 Te at 2.96 Å and 2 Sb at 3.32 Å.", "In HSE06 some of the charge is in a band at a charge of 0, so that state is left out.", "The defect's own relaxation in HSE06 gained 0.01 eV at +1.", "Where Ag has a partly filled d or f shell, its levels are less sure, since its starting structures and spins come from semilocal functionals, and a hybrid too can misplace such a shell.", "These further numbers aren't settled. A state at a charge of 0 isn't counted, since some of the charge is in a band. If it is counted, then by HSE06's own states, at +1 and 0, (+1/0) lies 0.02 eV inside the conduction band. The energy of so spread an electron depends on the cell. At its one k-point, the perfect crystal's lowest empty level lies 0.14 eV above the conduction-band bottom, and the electron gains up to 0.08 eV by exchange with itself.", "A shallow level's depth isn't the hybrid's own, since the model takes the mass and permittivity that the study in r²SCAN used."], "on DD-RSH-CAM": ["Our DFT code then relaxed the perfect cell and two of the defect's structures in DD-RSH-CAM, on the same lattice but without dispersion forces. The perfect cell's atoms moved by up to 0.01 Å, which gained 0.00 eV, and the defect's structures were given the same moves beforehand. The valence-band top and the gap of 0.28 eV are DD-RSH-CAM's by our DFT code for the crystal's own cell, whose atoms were relaxed likewise, but on a k-mesh and with its symmetry kept. That hardly changed the gap. DD-RSH-CAM's share of exact exchange falls from 100% at short range to 3% at long range, which is the inverse of the crystal's electronic permittivity, and is half way between at 0.4 Å.", "At each structure's end our DFT code searched for a lower electronic state, with the net spin free. The atoms were held in that search, so it can miss a state that is lower only once they have moved. For the states that count it found none more than 0.03 eV lower.", "With r²SCAN+rVV10, VASP also relaxed the states that are stable or nearly so in a larger supercell, of 95 atoms whose images lie 14.9 Å apart, and corrected them likewise. That changed their energies by +0.11 eV at +1. In that cell they and the perfect crystal were last relaxed with four k-points in place of one, which by itself changed their energies by up to 0.04 eV. DD-RSH-CAM wasn't run in that cell, and its energies at those charges are given the same changes. Any other charge takes the change of the nearest one that was repeated.", "As the Fermi level rises through the gap, the defect's charge goes from +1 to 0. (+1/0) is shallow: no deeper state of its electron was found, and a hydrogen-like model with a calculated band mass of 0.28 free-electron masses binds it by under 0.01 eV. No negative state was found to be stable in the gap.", "Counting from the valence-band top, the study from r²SCAN+rVV10's energies, in HSE06's gap of 0.4 eV, has (+1/0) shallow, under 0.01 eV from the conduction-band bottom by a hydrogen-like model.", "At a charge of +1, it has 6 Te at 2.96 Å and 2 Sb at 3.32 Å.", "In DD-RSH-CAM some of the charge is in a band at a charge of 0, so that state is left out.", "The defect's own relaxation in DD-RSH-CAM gained 0.02 eV at +1.", "Where Ag has a partly filled d or f shell, its levels are less sure, since its starting structures and spins come from semilocal functionals, and a hybrid too can misplace such a shell.", "These further numbers aren't settled. A state at a charge of 0 isn't counted, since some of the charge is in a band. If it is counted, then by DD-RSH-CAM's own states, at +1 and 0, (+1/0) lies 0.07 eV inside the conduction band. The energy of so spread an electron depends on the cell. At its one k-point, the perfect crystal's lowest empty level lies 0.15 eV above the conduction-band bottom, and the electron gains up to 0.05 eV by exchange with itself.", "A shallow level's depth isn't the hybrid's own, since the model takes the mass and permittivity that the study in r²SCAN used."]}, "run_times": ["HSE06 single point, with a search for lower states, in our DFT code (50 atoms): 270 s on 8 vCPUs (AMD EPYC).", "HSE06 relaxation, with a search for lower states, in our DFT code, 3 runs (50 to 51 atoms): 283 to 514 s each on 8 vCPUs (AMD EPYC, Intel Xeon).", "HSE06 band edges of the host in our DFT code, 2 runs (5 atoms): 11 to 16 s each on 16 vCPUs (Intel Xeon).", "HSE06 relaxation of the host's own cell in our DFT code (5 atoms): 22 s on 8 vCPUs (Intel Xeon).", "DD-RSH-CAM single point, with a search for lower states, in our DFT code (50 atoms): 375 s on 8 vCPUs (Intel Xeon).", "DD-RSH-CAM relaxation, with a search for lower states, in our DFT code, 3 runs (50 to 51 atoms): 236 to 840 s each on 8 vCPUs (AMD EPYC, Intel Xeon).", "DD-RSH-CAM band edges of the host in our DFT code, 2 runs (5 atoms): 14 to 20 s each on 16 vCPUs (Intel Xeon).", "DD-RSH-CAM relaxation of the host's own cell in our DFT code (5 atoms): 43 s on 8 vCPUs (Intel Xeon).", "HSE06 single point of a reference in our DFT code (1 atoms): 9 s on 8 vCPUs (AMD EPYC).", "r²SCAN+rVV10 single point, with a search for lower states, in our DFT code, 2 runs (50 to 51 atoms): 60 to 187 s each on 8 vCPUs (AMD EPYC, Intel Xeon).", "r²SCAN+rVV10 single point of a reference in our DFT code (1 atoms): 4 s on 8 vCPUs (AMD EPYC)."]}